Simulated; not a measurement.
{"formula": "Sr2SiSe4", "space_group": "Ama2", "property": "band gap under pressure", "method": {"name": "r²SCAN+rVV10, from cells of slightly less and more volume with the shape and atoms relaxed, at 0 K", "program": "dft", "known_error": "In our tests of r²SCAN on nine mostly stiff crystals without moments, the gap's dE/d ln V was on average 1.0 eV from the measured one and its dE/dP 7 meV per GPa, though a soft crystal's error per GPa can be many times that."}, "notes": ["The remaining notes are on the crystal's structure and ground state.", "The gap in r²SCAN+rVV10 is typically 20 to 30% too narrow, by our tests."], "caution": "Some of these results are doubtful; see the notes after them.", "structure": {"cell": {"a": 10.167, "b": 10.503, "c": 7.4}, "sites": [["Sr", "4a", 0, 0, 0], ["Sr", "4b", 0.25, 0.1908, 0.4417], ["Si", "4b", 0.25, 0.2733, 0.9589], ["Se", "4b", 0.25, 0.0815, 0.8123], ["Se", "4b", 0.25, 0.4267, 0.7387], ["Se", "8c", 0.0653, 0.2844, 0.1328]], "relaxed_in": "r²SCAN+rVV10", "starting_structure": "a calculated one, made by putting other elements into a structure from the Materials Project or the Crystallography Open Database and relaxing it with the learned potential PET-OMat"}, "values": {"gap_slope_with_pressure_meV_per_GPa": -13.4, "gap_slope_with_log_volume_eV": 0.46, "least_direct_gap_slope_with_log_volume_eV": 0.46, "hydrostatic_bulk_modulus_GPa": 34.2}, "ground_state": {"method": "r²SCAN+rVV10", "program": "dft", "energy_above_hull_meV_per_atom": 10, "band_gap_eV": 2.91, "magnetic_order": "none"}, "notes_on_the_results": {"notes": ["With 2% less and more volume (steps of 0.02 in ln V), and the shape and atoms relaxed, the pressure changes by +0.72 and −0.65 GPa, which is a bulk modulus of 34.2 GPa. Each 1% of volume changes a by 0.34%, b by 0.46% and c by 0.20%.", "The r²SCAN+rVV10 gap changes by −10 meV when squeezed and by +9 meV when stretched, so dE/d ln V is 0.46 eV and dE/dP is −13.4 meV per GPa.", "The gap stays direct, so the least direct gap has nearly the same slope.", "A slope of under 1 eV in the volume is within the method's error, so even its sign is unsure.", "The remaining notes are on the crystal's structure and ground state.", "The crystal lies 10 meV per atom above another structure of this formula, one from our own calculations in space group P2_1."]}, "run_times": {"this_property": ["r²SCAN+rVV10 relaxation in a fixed cell, 6 runs (14 atoms, 96 k-points): from 20 s (3 steps) to 35 s (5 steps) on 16 vCPUs (AMD EPYC), summing to 2.5 min.", "r²SCAN+rVV10 single point with band energies, 3 runs (14 atoms, 32 k-points, bands at 23 k-points): 9 to 11 s each on 16 vCPUs (AMD EPYC), summing to 29 s.", "Together these used 48 vCPU-minutes."]}}